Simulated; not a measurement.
{"material": "amorphous SiO₂/largely crystalline HfO₂ with an oxide layer of 50% Li and 50% P", "family": "dipole layers between amorphous silica and largely crystalline hafnia", "design": {"dopant": "Li", "codopant": "P", "share": 50}, "added_cations_1e14_per_cm2": {"Li": 3.63, "P": 3.63}, "method": "Learned potentials made this structure. NEP89 quenched the two films, and PET-MAD relaxed them, and then, with every mass set to 25 u, melted the middle of the stack at 5000 K, held it at 3200 K for 4.5 ps, cooled it to 1400 K in 9 ps and then to 100 K, and relaxed it. r²SCAN at 500 eV (PAW, Γ point, dipole correction) then relaxed it for up to 12 steps, towards 0.12 eV/Å. Atoms tagged 0 stayed where the potentials put them, and those tagged 2 moved as one body. The undoped stacks' and crystalline oxides' values were calculated beforehand in the DFT code, with the same PAW files. A threshold shift is the vacuum step of a blank, which is the same stack with a layer of HfO₂, less this stack's. In trials with P alone, no chain of bonds joined the silica to the hafnia in 3 of 16 cells. The shift of such a cell is that of two separate faces with the oxide between them, and not of a bonded gate stack.", "check_against_measurements": "This method missed its check: for six elements, differences between mean shifts were 0.32 V off, where 0.25 was allowed and predicting no change gives 0.44. That supports a large change's direction, and not its size. The other quantities are unchecked. No measured shift was compared for Li. No measured shift was compared for P.", "limits": "There is no silicon channel, gate metal or fixed charge, and the layer was put at the interface by hand. The potentials have no explicit long-range electrostatics. PET-MAD's energies favour large dipoles more than r²SCAN's do, so it probably exaggerates differences between layers. The slab's free faces can set its gap. The melt's height is fixed by an assumed volume for each oxide, which the added thickness mostly repeats.", "note": "This is one small glass. Its step scatters from glass to glass by 0.6 to 1.2 V, depending on the layer, so only the mean of many is a prediction. A state's shares are as the DFT code divides it among the atoms, and another division would give other shares.", "zero_of_the_shifts": "The blank only adds HfO₂ to HfO₂, which should shift nothing, yet its vacuum step lies 0.26 ± 0.05 V from that of the stack with no layer, for an unknown cause. So the zero of these shifts is unsure by about that much, and those from the blank were mostly more negative than the measured ones.", "threshold_shift_of_all_cells_V": {"mean": -0.717, "standard_error": 0.1, "cells": 127, "mean_from_the_stack_with_no_layer": -0.445}, "r2SCAN": {"vacuum_step_hafnia_less_silica_eV": -2.827, "slab_gap_eV": 2.61, "highest_filled_state_shares": {"O": 0.94, "Si": 0.02, "Hf": 0.01, "P": 0.0, "Li": 0.03}, "lowest_empty_state_shares": {"O": 0.38, "Si": 0.0, "Hf": 0.62, "P": 0.0, "Li": 0.0}, "threshold_shift_V": 1.8, "largest_force_left_eV_per_angstrom": 0.077, "dopants": {"Li": {"effective_coordination_number": 2.62, "oxygen_bond_angstrom": 1.916, "share_of_its_oxygens_on_Si": 0.44, "share_of_its_oxygens_on_Hf": 0.33}, "P": {"effective_coordination_number": 3.85, "oxygen_bond_angstrom": 1.538, "share_of_its_oxygens_on_Si": 0.07, "share_of_its_oxygens_on_Hf": 0.73}}, "Si_O_Si_bridges": 44, "oxygens_on_one_Si": 7, "O_O_bonds": 0}, "structure_from_the_learned_potentials": {"cell_angstrom": [10.5, 10.5, 29.0], "elements": "O Si O Si O O O O O O Si O Si O O O O Si O Si O O O Si O O Si O O O O Si Si Si O O Si O Si O O O O O O O Si Si Si O Si O Si Si O Si O O O O Si O Si Si O O O O O O Si O O Hf O O O O O O O Hf O O Hf O O Hf Hf Hf Hf O O O O O Hf O O O O O Hf O Hf Hf Hf O Hf O Hf Hf O O O Hf O Hf Hf O O O O Hf O O O O O O Hf O O Hf O O Hf O O Hf Hf O O O P P Li O P Li O P O Li O Li O O O O O O O O", "tags": "10001100010110110101101110011001111100011100111000100111100001000000010011211212221112221112221121211221212112211211211221221222211222112112221111111111111111111111", "positions_angstrom": [[8.53, 2.103, 11.386], [8.499, 0.38, 6.482], [6.005, 5.307, 8.075], [9.253, 5.872, 7.017], [6.089, 1.67, 12.074], [6.743, 3.588, 10.152], [2.183, 1.842, 8.263], [8.112, 10.235, 7.926], [0.698, 2.908, 6.343], [6.182, 9.067, 9.469], [9.8, 2.844, 7.19], [9.134, 5.982, 10.994], [1.047, 2.264, 9.308], [5.594, 0.103, 7.456], [1.432, 3.849, 9.556], [7.146, 9.555, 11.985], [1.512, 9.627, 7.932], [5.767, 8.684, 10.98], [10.091, 1.973, 8.526], [9.502, 7.118, 9.879], [4.221, 4.072, 9.665], [7.318, 10.379, 5.47], [6.753, 1.087, 9.664], [2.782, 4.348, 10.38], [5.434, 0.74, 16.573], [7.854, 5.862, 6.185], [1.434, 7.113, 6.168], [9.672, 10.36, 12.159], [2.923, 8.332, 9.852], [1.994, 0.681, 5.903], [9.397, 4.352, 7.556], [8.767, 9.044, 11.893], [9.314, 1.4, 12.633], [1.614, 2.244, 12.114], [8.818, 8.528, 10.353], [4.821, 9.841, 11.69], [5.011, 2.874, 6.268], [5.503, 6.865, 5.967], [4.252, 7.87, 5.975], [5.611, 7.213, 11.393], [2.085, 8.062, 12.254], [1.308, 1.466, 10.707], [9.069, 6.907, 8.281], [4.816, 9.271, 5.259], [0.582, 7.362, 10.106], [2.68, 5.894, 10.764], [7.037, 2.142, 10.828], [2.5, 8.381, 8.324], [2.096, 2.129, 6.659], [8.59, 2.023, 6.46], [2.026, 7.372, 10.828], [5.71, 4.23, 5.686], [5.738, 3.947, 8.951], [9.463, 6.159, 12.641], [8.693, 5.143, 13.597], [5.908, 0.139, 12.596], [0.535, 5.96, 13.033], [1.685, 7.072, 7.788], [0.053, 6.23, 6.05], [9.991, 10.393, 6.176], [1.025, 9.971, 6.402], [2.591, 3.488, 11.775], [6.66, 10.376, 8.638], [6.28, 5.552, 6.474], [3.852, 8.416, 7.442], [5.303, 1.534, 5.386], [3.381, 3.003, 6.233], [5.571, 2.79, 7.812], [1.128, 8.597, 5.573], [0.108, 2.435, 12.714], [5.718, 0.02, 5.833], [2.946, 6.941, 5.482], [7.53, 6.559, 16.565], [7.138, 1.028, 15.522], [6.42, 9.258, 21.921], [3.02, 3.952, 18.132], [2.015, 5.327, 16.059], [6.417, 4.011, 21.922], [7.903, 8.597, 15.415], [8.17, 3.685, 23.733], [8.169, 8.936, 23.734], [4.667, 5.125, 22.216], [8.59, 10.125, 19.876], [9.869, 5.852, 17.632], [7.928, 5.679, 18.488], [9.918, 9.259, 21.918], [1.176, 1.242, 23.681], [8.168, 10.374, 22.208], [1.941, 7.268, 14.03], [1.39, 5.514, 18.285], [9.476, 7.625, 16.373], [9.921, 1.284, 21.726], [4.67, 1.242, 23.68], [2.916, 4.012, 21.923], [3.341, 5.642, 13.997], [2.807, 0.968, 15.751], [4.67, 10.372, 22.208], [4.547, 8.65, 20.294], [1.167, 3.682, 23.741], [1.205, 9.714, 20.102], [6.018, 6.65, 18.768], [6.419, 6.535, 21.731], [2.918, 7.788, 23.312], [0.458, 7.743, 15.235], [2.918, 2.536, 23.308], [4.64, 5.324, 18.111], [9.919, 2.538, 23.309], [6.466, 9.866, 18.833], [10.069, 8.524, 19.719], [1.164, 8.936, 23.735], [1.168, 5.123, 22.215], [3.088, 3.178, 19.951], [3.166, 9.411, 17.852], [2.921, 1.289, 21.72], [6.764, 2.865, 15.475], [2.752, 8.462, 19.449], [4.664, 3.683, 23.736], [6.392, 8.177, 19.934], [4.093, 9.786, 16.156], [9.922, 4.008, 21.922], [8.162, 1.246, 23.678], [8.304, 7.37, 19.588], [1.175, 6.495, 23.684], [1.167, 10.375, 22.207], [3.199, 8.562, 14.856], [2.923, 6.538, 21.728], [2.917, 9.263, 21.926], [9.918, 6.534, 21.731], [8.17, 6.494, 23.686], [1.022, 7.183, 19.399], [6.373, 3.126, 19.883], [6.417, 1.285, 21.722], [4.67, 8.932, 23.734], [6.42, 7.786, 23.313], [9.95, 8.807, 17.806], [7.994, 4.589, 20.127], [9.919, 7.791, 23.31], [4.676, 2.083, 19.668], [4.594, 4.601, 20.134], [6.417, 2.537, 23.306], [8.171, 5.124, 22.213], [4.669, 6.492, 23.69], [0.946, 2.707, 15.22], [1.337, 4.474, 19.98], [7.712, 0.27, 18.713], [3.267, 4.866, 15.306], [10.347, 4.091, 14.013], [9.095, 7.796, 12.851], [2.241, 2.069, 14.909], [7.313, 4.468, 14.616], [7.531, 1.706, 19.201], [6.709, 7.6, 15.614], [3.156, 6.625, 18.412], [5.08, 2.594, 16.256], [4.562, 5.081, 16.107], [5.19, 6.513, 12.989], [5.601, 8.286, 16.405], [8.222, 0.352, 17.298], [2.396, 1.572, 13.406], [8.534, 1.274, 14.005], [3.37, 3.292, 15.031], [5.825, 0.054, 14.168], [6.265, 6.844, 14.416], [6.399, 4.169, 18.152]]}, "structure_after_r2SCAN": {"cell_angstrom": [10.5, 10.5, 29.0], "elements": "O Si O Si O O O O O O Si O Si O O O O Si O Si O O O Si O O Si O O O O Si Si Si O O Si O Si O O O O O O O Si Si Si O Si O Si Si O Si O O O O Si O Si Si O O O O O O Si O O Hf O O O O O O O Hf O O Hf O O Hf Hf Hf Hf O O O O O Hf O O O O O Hf O Hf Hf Hf O Hf O Hf Hf O O O Hf O Hf Hf O O O O Hf O O O O O O Hf O O Hf O O Hf O O Hf Hf O O O P P Li O P Li O P O Li O Li O O O O O O O O", "tags": "10001100010110110101101110011001111100011100111000100111100001000000010011211212221112221112221121211221212112211211211221221222211222112112221111111111111111111111", "positions_angstrom": [[8.505, 2.094, 11.364], [8.499, 0.38, 6.482], [6.005, 5.307, 8.075], [9.253, 5.872, 7.017], [6.051, 1.703, 12.057], [6.744, 3.6, 10.149], [2.183, 1.842, 8.263], [8.112, 10.235, 7.926], [0.698, 2.908, 6.343], [6.15, 9.075, 9.464], [9.8, 2.844, 7.19], [9.148, 6.002, 10.979], [1.045, 2.274, 9.298], [5.594, 0.103, 7.456], [1.426, 3.861, 9.533], [7.059, 9.572, 11.985], [1.512, 9.627, 7.932], [5.682, 8.719, 10.96], [10.091, 1.973, 8.526], [9.488, 7.15, 9.868], [4.216, 4.093, 9.669], [7.318, 10.379, 5.47], [6.738, 1.086, 9.664], [2.766, 4.378, 10.36], [5.334, 0.928, 16.513], [7.854, 5.862, 6.185], [1.434, 7.113, 6.168], [9.603, 10.343, 12.165], [2.924, 8.351, 9.854], [1.994, 0.681, 5.903], [9.397, 4.352, 7.556], [8.673, 9.046, 11.886], [9.268, 1.393, 12.611], [1.576, 2.296, 12.102], [8.749, 8.531, 10.354], [4.745, 9.902, 11.644], [5.011, 2.874, 6.268], [5.503, 6.865, 5.967], [4.252, 7.87, 5.975], [5.493, 7.262, 11.4], [2.061, 8.088, 12.259], [1.308, 1.491, 10.709], [9.069, 6.907, 8.281], [4.816, 9.271, 5.259], [0.556, 7.454, 10.107], [2.621, 5.921, 10.741], [7.012, 2.149, 10.814], [2.5, 8.381, 8.324], [2.096, 2.129, 6.659], [8.59, 2.023, 6.46], [2.004, 7.411, 10.82], [5.71, 4.23, 5.686], [5.738, 3.947, 8.951], [9.394, 6.182, 12.629], [8.611, 5.118, 13.514], [5.828, 0.176, 12.569], [0.451, 6.031, 13.107], [1.685, 7.072, 7.788], [0.053, 6.23, 6.05], [9.991, 10.393, 6.176], [1.025, 9.971, 6.402], [2.544, 3.545, 11.771], [6.66, 10.376, 8.638], [6.28, 5.552, 6.474], [3.852, 8.416, 7.442], [5.303, 1.534, 5.386], [3.381, 3.003, 6.233], [5.571, 2.79, 7.812], [1.128, 8.597, 5.573], [0.064, 2.42, 12.703], [5.718, 0.02, 5.833], [2.946, 6.941, 5.482], [7.499, 6.843, 16.562], [7.052, 1.156, 15.469], [6.385, 9.599, 21.909], [2.974, 4.293, 18.142], [1.963, 5.554, 16.054], [6.382, 4.352, 21.91], [7.795, 8.898, 15.418], [8.135, 4.026, 23.721], [8.135, 9.277, 23.722], [4.633, 5.466, 22.204], [8.543, 10.481, 19.863], [9.826, 6.199, 17.646], [7.894, 6.022, 18.492], [9.884, 9.6, 21.906], [1.141, 1.584, 23.669], [8.133, 10.715, 22.196], [1.849, 7.355, 14.042], [1.347, 5.856, 18.286], [9.41, 7.958, 16.363], [9.887, 1.625, 21.715], [4.635, 1.584, 23.668], [2.881, 4.353, 21.911], [3.284, 5.749, 13.982], [2.662, 1.114, 15.782], [4.635, 10.714, 22.197], [4.509, 9.013, 20.291], [1.132, 4.024, 23.729], [1.173, 10.05, 20.098], [5.979, 6.98, 18.77], [6.384, 6.876, 21.719], [2.883, 8.13, 23.301], [0.368, 7.966, 15.213], [2.883, 2.877, 23.296], [4.605, 5.655, 18.076], [9.884, 2.879, 23.297], [6.414, 10.207, 18.824], [10.034, 8.884, 19.681], [1.129, 9.277, 23.723], [1.134, 5.464, 22.204], [3.053, 3.521, 19.938], [3.118, 9.667, 17.817], [2.886, 1.63, 21.709], [6.705, 2.994, 15.409], [2.716, 8.785, 19.435], [4.63, 4.024, 23.725], [6.344, 8.517, 19.91], [4.008, 9.97, 16.079], [9.887, 4.349, 21.91], [8.127, 1.587, 23.666], [8.267, 7.721, 19.601], [1.14, 6.836, 23.673], [1.133, 10.716, 22.196], [3.117, 8.657, 14.864], [2.888, 6.88, 21.716], [2.882, 9.604, 21.914], [9.883, 6.876, 21.719], [8.136, 6.836, 23.674], [0.977, 7.524, 19.398], [6.339, 3.482, 19.86], [6.382, 1.626, 21.71], [4.635, 9.273, 23.722], [6.385, 8.128, 23.301], [9.919, 9.152, 17.78], [7.964, 4.922, 20.128], [9.884, 8.132, 23.298], [4.646, 2.43, 19.689], [4.565, 4.952, 20.118], [6.382, 2.878, 23.294], [8.136, 5.466, 22.201], [4.634, 6.833, 23.678], [0.845, 2.866, 15.189], [1.306, 4.842, 19.998], [7.656, 0.608, 18.695], [3.2, 5.02, 15.312], [10.221, 4.097, 13.98], [8.966, 7.799, 12.86], [2.14, 2.216, 14.914], [7.206, 4.554, 14.485], [7.474, 2.047, 19.172], [6.646, 7.84, 15.602], [3.117, 6.948, 18.401], [5.041, 2.8, 16.193], [4.503, 5.235, 16.102], [5.064, 6.685, 13.038], [5.51, 8.463, 16.405], [8.165, 0.662, 17.281], [2.357, 1.692, 13.438], [8.464, 1.293, 13.974], [3.269, 3.438, 15.088], [5.702, 0.117, 14.144], [6.243, 7.066, 14.406], [6.37, 4.511, 18.142]]}, "run_times": ["melt and quench of 2 cells with the learned potential PET-MAD, 64 runs (164 atoms): 2,331 to 5,961 s each on 4 vCPUs (AMD EPYC, Intel Xeon).", "r²SCAN relaxation, 128 runs (164 atoms): 110 to 1,378 s each on 16 vCPUs (AMD EPYC, Intel Xeon).", "HSE06 single point, 4 runs (164 atoms): 411 to 694 s each on 16 vCPUs (AMD EPYC, Intel Xeon)."]}